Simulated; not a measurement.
{"formula": "TiPd2Au2", "space_group": "P2_1/m", "property": "electric field gradients and quadrupole couplings", "method": {"name": "r²SCAN", "program": "our DFT code", "known_error": "These runs use's own PAW data, which differ from the ground state's."}, "notes": ["The gradients are for atoms at rest. Vzz is the tensor's principal value of largest size. A coupling is the size of eQVzz/h, for the isotope's tabulated quadrupole moment Q (Stone, IAEA, INDC(NDS)-0833, 2021). A site's number counts its element's sites in the structure's order.", "Spin–orbit coupling is left out, which can move the gradients at and beside Au. In our tests it moved some heavy elements' by next to nothing, and Bi's in Bi₂Se₃ by over half."], "caution": "Some of these results are doubtful; see the notes after them.", "structure": {"cell": {"a": 4.923, "b": 4.624, "c": 7.374, "beta": 108.49}, "sites": [["Ti", "2e", 0.0697, 0.25, 0.3064], ["Pd", "2e", 0.666, 0.25, 0.5042], ["Pd", "2e", 0.8661, 0.25, 0.9063], ["Au", "2e", 0.2507, 0.25, 0.6967], ["Au", "2e", 0.4605, 0.25, 0.1094]], "relaxed_in": "r²SCAN", "starting_structure": "a calculated one from the Alexandria database"}, "values": {"sites": {"Ti": {"Vzz_1e21_V_per_m2": -0.78, "asymmetry": 0.42, "isotope": "49Ti", "quadrupole_coupling_size_MHz": 4.64, "highest_NQR_line_MHz": 0.976}, "Pd1": {"Vzz_1e21_V_per_m2": -2.37, "asymmetry": 0.73, "isotope": "105Pd", "quadrupole_coupling_size_MHz": 37.9, "highest_NQR_line_MHz": 10.5}, "Pd2": {"Vzz_1e21_V_per_m2": -2.5, "asymmetry": 0.47, "isotope": "105Pd", "quadrupole_coupling_size_MHz": 39.9, "highest_NQR_line_MHz": 11.5}, "Au1": {"Vzz_1e21_V_per_m2": -10.8, "asymmetry": 0.17, "Vzz_axis": "along a", "isotope": "197Au", "quadrupole_coupling_size_MHz": 142, "highest_NQR_line_MHz": 71.5}, "Au2": {"Vzz_1e21_V_per_m2": 5.14, "asymmetry": 1.0, "isotope": "197Au", "quadrupole_coupling_size_MHz": 67.9, "highest_NQR_line_MHz": 39.2}}}, "ground_state": {"method": "r²SCAN", "program": "our DFT code", "energy_above_hull_meV_per_atom": 36, "magnetic_order": "none"}, "notes_on_the_results": {"notes": ["By Löwdin's projections in our DFT code, Au1's d orbitals hold 9.63 electrons, and dxy + dx²−y² − (dxz + dyz)/2 − dz² is −0.02, with z along the axis of Vzz; Au2's d orbitals hold 9.68 electrons, and dxy + dx²−y² − (dxz + dyz)/2 − dz² is +0.03, with z along the axis of Vzz. These counts move charge from anions to cations, so they compare only between sites with like neighbours, and to about 0.03 electron. A positive imbalance makes Vzz more positive, but uneven p orbitals, which aren't counted, often outweigh it.", "The gradient at Pd1 and Pd2 is what is left of large parts that cancel. In our repeats of gradients over 0.3 × 10²¹ V/m² that passed our other checks, our DFT code's and VASP's sizes differed by over a quarter at 3 of 36 sites of Pd.", "The gradient at Au1 and Au2 is less sure than the known error says. Those of linear gold(I) were 11 to 38% too small, and those of square-planar gold(III) up to 1.9 mm/s off, most of all where the measured one is near zero.", "At Ti, Pd1 and Pd2, a coarser mesh of k-points may change the gradient by up to a quarter, or by 0.04 × 10²¹ V/m² where it is small.", "Where the asymmetry is near 1, Vzz's sign and axis say little.", "The remaining notes are on the crystal's structure and ground state.", "The crystal lies 36 meV per atom above another structure of this formula, one built by analogy with a form of TaPd₂Au₂, in space group C2/m."]}, "run_times": {"this_property": ["Our DFT code, r²SCAN single point with electric field gradients (10 atoms, 2,448 k-points): 66 s on 16 vCPUs (Intel Xeon).", "Our DFT code, r²SCAN single point with electric field gradients on a coarser k-mesh as a check (10 atoms, 1,200 k-points): 72 s on 16 vCPUs (Intel Xeon).", "Our DFT code, r²SCAN single point (10 atoms, 576 k-points): 32 s on 16 vCPUs (Intel Xeon).", "Together these used 45 vCPU-minutes."]}}